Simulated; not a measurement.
{"formula": "MnNi15Zn4", "space_group": "P4/mmm", "property": "magnetic ground state among collinear orders", "method": {"name": "r²SCAN", "program": "dft", "known_error": "On metals of V to Ni other than oxides and halides in our tests, it told rightly whether a magnet has a net moment or is an antiferromagnet in 82 of 96, made strong magnets' net moments 14% too large on average, and gave moments to 13 of 22 that have no magnetic order. Its competing phases and elements may have used any of our builds. Put on one zero, their energies agreed within 0.13 meV per atom in nine of ten, but about one magnetic run in fifty ended in another state."}, "notes": ["The moments are spins alone, and a site's is that within a sphere whose radius is about 0.4 of its atom's shortest bond.", "A label such as Ni1 counts that element's sites, in the structure's order.", "Moments that are too large can reverse the polarisation's sign, as they do in iron.", "In our tests r²SCAN made most magnetic metals' net moments too large, a few by over half. A weak moment can be several times too large, and even a large one may not be real."], "caution": "Some of these results are doubtful; see the notes after them.", "structure": {"cell": {"a": 3.539, "c": 17.612}, "sites": [["Mn", "1a", 0, 0, 0], ["Ni", "1c", 0.5, 0.5, 0], ["Ni", "2e", 0, 0.5, 0.5], ["Ni", "2h", 0.5, 0.5, 0.2], ["Ni", "2h", 0.5, 0.5, 0.4001], ["Ni", "4i", 0, 0.5, 0.1004], ["Ni", "4i", 0, 0.5, 0.3003], ["Zn", "2g", 0, 0, 0.2008], ["Zn", "2g", 0, 0, 0.4001]], "relaxed_in": "r²SCAN", "starting_structure": "a calculated one from the Alexandria database"}, "values": {"magnetic_order": "ferromagnetic", "kind_of_order_is_decided_in_this_method": true, "net_moment_μB_per_formula_unit": 10.61, "magnetisation_T": 0.56, "site_moments_μB": {"Mn": 3.46, "Ni1": 0.71, "Ni2": 0.52, "Ni3": 0.53, "Ni4": 0.51, "Ni5": 0.58, "Ni6": 0.48, "Zn1": -0.03}, "spin_polarisation_at_fermi_level_percent": -50, "list_of_orders": [{"order": "parallel spins", "energy_meV_per_magnetic_atom": 0}, {"order": "spins opposed in none of the Mn–Mn pairs at 3.54 Å and half at 17.61 Å", "energy_meV_per_magnetic_atom": 4.6}, {"order": "spins opposed in none of the Mn–Mn pairs at 3.54 Å and all at 17.61 Å", "energy_meV_per_magnetic_atom": 10.1}, {"order": "parallel spins on Mn with Ni2, Ni3, Ni4, Ni5 and Ni6 opposed", "energy_meV_per_magnetic_atom": 29}, {"order": "spins opposed in all of the Mn–Mn pairs at 3.54 Å and all at 17.61 Å", "energy_meV_per_magnetic_atom": 30}]}, "ground_state": {"method": "r²SCAN", "program": "dft", "energy_above_hull_meV_per_atom": 19}, "notes_on_the_results": {"notes": ["By their coarse meshes of k-points, the list's energies can be several meV off.", "The polarisation is averaged over about 0.1 eV, and is negative since it favours the minority spin.", "This is the lowest state found from nine collinear starts. The list's distances and energies, per magnetic atom, are from rougher runs with fewer k-points, on the structure relaxed from parallel spins. With the two compared states relaxed and with the full k-points, the best other state of short period (spins opposed in none of the pairs at 3.54 Å and all at 17.61 Å) lies 9.0 meV per magnetic atom higher. An order that turns over less often, as with two layers up and two down, or unevenly, as with one spin in four, lies closer to parallel spins, at +4.6 meV per magnetic atom in the rougher runs, but isn't counted as the best other state. The list leaves out further states, from +30 up. The atoms that count as magnetic here are all of the Mn and 73% of the Ni."]}}